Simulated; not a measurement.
{"reaction": "[Ce(SO₄)(H₂O)₇]⁺ + SO₄²⁻ ⇌ [Ce(SO₄)₂(H₂O)₆]⁻ + H₂O", "what": "Binding of SO₄²⁻, to give Ce(III) with 2 × sulfate, at a net charge of −1", "ligand": {"name": "sulfate", "as_a_neutral_molecule": "H₂SO₄", "SMILES_without_its_movable_protons,_and_with_its_donors_numbered": "[O-:1]S([O-:2])(=[O:3])=[O:4]"}, "about": "An equilibrium in water at 25 °C and infinite dilution, of the sort that decides what wet etches, cleans and polishes dissolve and keep in solution. A complex here has one central atom, and is given in its lowest form found, with whatever number of bound waters that has. Ions and ligands are crossed to fill series, so many of these species would really precipitate, polymerise or react further, or form too slowly to be seen, and none of that is considered.", "series": ["Binding of SO₄²⁻, to give M(III) with 2 × sulfate, at a net charge of −1", "Binding of L, with a charge of −2, to give Ce(III) with 2 × L, at a net charge of −1", "Binding of SO₄²⁻, to give Ce(III) with n × sulfate, at a net charge of +3 − 2n"], "method": {"solvent": "There are two models of the water, both inside a continuum. The fuller one gives each solute 12 explicit outer waters, beyond any that are bound to its centre. The other has no outer waters. The continuum has no hydrogen bonds, and hydrates small or highly charged ions too weakly, so without outer waters a reaction that neutralises charge is often too favourable by many powers of ten.", "structures": "The learned potential OrbMol-v2, with a cheap continuum and corrections from DFT, searched the number of bound waters, the donors, the protons' places, the shape and the conformation. The lowest forms were then relaxed in B3LYP-D4 by PySCF, in C-PCM water with SMD's radii, with def2-SVP on H to F, def2-TZVP on heavier atoms (less the main groups' f functions), and diffuse functions on N, chalcogens and halogens. They were ranked by their free energy in ωB97M-V, the main method, less 8 kJ/mol for each bound water, which is our estimate of its gain from outer waters. The lowest was given outer waters, as were any close second and any likely form with one or two more bound waters, which may last only among outer ones. The lowest of those was then taken, by that method and the potential's vibrations, or by DFT's own where those were in doubt. It's used in every method. The model with no outer waters uses the form from which that cluster was begun, which needn't be its own lowest. Except under its clusters, a species is described below as it is with no outer waters.", "outer_waters": "The learned potential searched about 250 arrangements of the outer waters on that form, and B3LYP-D4 relaxed the whole of the likeliest cluster in which the solute keeps its protons and ligands. Its vibrations are from one-sided differences of DFT's forces, less the potential's estimate of their anharmonic error. A solute X has the chemical potential of X(H₂O)₁₂, less that of (H₂O)₁₂ at a twelfth of the liquid's concentration. One minimum so stands for the liquid's many arrangements. Bound waters may come off as it relaxes, which leaves more than 12 outer ones, and those further ones are subtracted at water's own chemical potential. The solute's conformation isn't searched again among the waters, so it may keep an inner hydrogen bond that they would really open. A free ligand, or an ion with only water's ligands, usually has the mean of two or three independent searches. Any CCSD(T) value with outer waters is ωB97M-V's, plus what CCSD(T) changes in the reaction without them, in which each proton is for this counted as H₃O⁺ less H₂O. There is none if a species has another form among the waters.", "free_energies": "All methods share the terms for nuclear motion: a rigid rotor with B3LYP-D4's unscaled harmonic vibrations, from differences of its forces, with Grimme's free-rotor entropy for modes under about 100 cm⁻¹. Small imaginary wavenumbers, which waters' nearly free turns often give, count as real. The terms include the spin's multiplicity and the symmetry number, which for a complex and its clusters is that of its donors on the nearest ideal polyhedron, halved if it's chiral and its ligand isn't. A linear complex has the whole molecule's, if that is larger. Other forms, conformers and orbital degeneracy aren't counted. Solutes are at 1 mol/L, and water is the pure liquid.", "stand_ins": "So it searched again, with a closed-shell element standing in for the centre, for the forms and outer waters of [Ce(SO₄)(H₂O)₇]⁺, and for the forms and outer waters of [Ce(SO₄)₂(H₂O)₆]⁻. DFT relaxed both results with the real element, and the second was taken if it was clearly lower or a new form.", "energies": "Final energies are single points by PySCF, in the def2-TZVPD basis with density fitting, in SMD's continuum of water at 25 °C, with SMD18's radii for Br and I and at least 2 Å for each metal. Elements past Kr have def2's scalar-relativistic core potentials, and there is no other relativity, no spin–orbit coupling and no counterpoise correction. The second continuum is C-PCM, with 1.2 times the van der Waals radii (1.32 Å for H, and at least 2.4 Å for metals) and no surface tensions. The values in a vacuum are on the same structures. There most ions with two or more negative charges don't bind their last electrons, which only the basis holds in. Ce has def2-TZVP, with no diffuse functions. Open shells are unrestricted. Several fillings of the centre's open shell were tried where its levels lie close. ", "water": "With outer waters, a water molecule's chemical potential is the step from (H₂O)₁₂ to (H₂O)₁₃, by the means of about 16 searches of each. Without them, it's that of one molecule in the continuum, at 55.34 mol/L.", "properties": "Charges, spins and Wiberg's bond orders are of ωB97M-V's orbitals in SMD, in intrinsic atomic orbitals that are built on the free atoms' Hartree–Fock orbitals. The frontier levels are that calculation's too, where the lowest empty one is often a diffuse state, and the dipole is about the centre of mass.", "tests": "Of 464 species that were searched again with twice the starts, 13 came out over 14 kJ/mol lower with outer waters, which is 2.5 powers of ten in a constant, and 13 as much higher. The largest fall was 25 kJ/mol. Of 925 searches of outer waters on ions that had several, 1 ended over 25 kJ/mol above their middle one, or the lower of two. Such a stray is left out, but wouldn't be noticed in a complex with a ligand, which nearly always has only one. In 189 reactions with no outer waters, ωB97M-V/def2-QZVPPD was 2.9 kJ/mol from the main method on average (4.2% of their free energies' mean size). In 189 reactions with no outer waters, ωB97M-V by Psi4 was 0.9 kJ/mol from the main method on average (1.3% of their free energies' mean size).", "runs": "The runs below include those on rival forms, whose warnings needn't apply to the forms that are used."}, "results": [{"model": "with 12 outer waters", "equation": "[Ce(SO₄)(H₂O)₇]⁺ + SO₄²⁻ ⇌ [Ce(SO₄)₂(H₂O)₆]⁻ + H₂O", "known_error": "Against 553 binding constants that were measured, or follow from measured constants, ωB97M-V's values with 12 outer waters were 2.5 powers of ten off on average (50% of their mean size), with a mean error of +1.8. The other methods' average misses were: PBE0-D3(BJ) 3.3, r²SCAN-D4 2.9, CCSD(T) 2.5 (on 131). Between like-charged cases that differ only in the ion or the ligand, the 2741 changes were off by 67% of their measured mean size, and 92% of the 1754 of a power of ten or more had the right sign. Within one oxidation state, the 2708 changes were off by 67% of their measured mean size, and 92% of the 1736 of a power of ten or more had the right sign. The check of ωB97M-V, whose marks were 2 powers of ten, 50% and 85%, was missed. For the 270 with a ligand that we class, like this one, as binding by one donor, the mean error was +0.3, with a standard deviation of 1.9. For the 7 with this case's charges, the mean error was +0.3, with a standard deviation of 2.8. For the 12 with this ion, the mean error was +1.8, with a standard deviation of 2.0. For the 24 with this ligand, the mean error was +0.9, with a standard deviation of 1.7.", "scatter": "Independent searches of one solute's outer waters scatter by about 6 kJ/mol, which here is a standard deviation of about 1.5 in the value.", "log₁₀ K of binding": {"ωB97M-V": 4.3, "PBE0-D3(BJ)": 4.3, "r²SCAN-D4": 4.9}, "agreement": "The 3 methods agree in sign, and span 0.6, or 14% of ωB97M-V's value. They share the structures and the model of the water, whose errors aren't in that spread."}, {"model": "with no outer waters", "equation": "[Ce(SO₄)(H₂O)₇]⁺ + SO₄²⁻ ⇌ [Ce(SO₄)₂(H₂O)₆]⁻ + H₂O", "known_error": "Against 553 binding constants that were measured, or follow from measured constants, ωB97M-V's values with no outer waters were 9.3 powers of ten off on average (185% of their mean size), with a mean error of +9.3. The other methods' average misses were: PBE0-D3(BJ) 10.0, r²SCAN-D4 10.1, LC-ωPBE-D3(BJ) 10.4, CCSD(T) 9.1 (on 188). Between like-charged cases that differ only in the ion or the ligand, the 2741 changes were off by 121% of their measured mean size, and 93% of the 1754 of a power of ten or more had the right sign. Within one oxidation state, the 2708 changes were off by 120% of their measured mean size, and 93% of the 1736 of a power of ten or more had the right sign. The check of ωB97M-V, whose marks were 2 powers of ten, 50% and 85%, was missed. For the 270 with a ligand that we class, like this one, as binding by one donor, the mean error was +6.9, with a standard deviation of 5.1. For the 7 with this case's charges, the mean error was +9.1, with a standard deviation of 3.3. For the 12 with this ion, the mean error was +8.8, with a standard deviation of 4.4. For the 24 with this ligand, the mean error was +8.6, with a standard deviation of 3.5.", "log₁₀ K of binding": {"ωB97M-V": 9.0, "PBE0-D3(BJ)": 8.3, "r²SCAN-D4": 10.4, "LC-ωPBE-D3(BJ)": 8.1}, "agreement": "The 4 methods agree in sign, and span 2.3, or 26% of ωB97M-V's value. They share the structures and the model of the water, whose errors aren't in that spread.", "in_another_continuum": {"ωB97M-V in C-PCM": 18.8}}], "free_energy's_parts_kJ_per_mol": {"ωB97M-V energy in a vacuum": -1131.3, "ωB97M-V SMD solvation": 1059.1, "B3LYP-D4 nuclear motion, with spin and symmetry": 20.7, "total with no outer waters": -51.5, "ωB97M-V change to the model with outer waters": 26.7, "total with 12 outer waters": -24.8}, "species": [{"species": "[Ce(SO₄)(H₂O)₇]⁺", "spin": "doublet", "spins_tried": ["doublet"], "ωB97M-V_⟨S²⟩": 0.75, "coordination_number": 8, "shape": "dodecahedral", "bonds_to_the_centre": [{"donor": "sulfuryl O of SO₄", "B3LYP-D4_lengths_Å": [2.397], "ωB97M-V_bond_orders": [0.51]}, {"donor": "H₂O", "B3LYP-D4_lengths_Å": [2.569, 2.57, 2.575, 2.578, 2.584, 2.594, 2.635], "ωB97M-V_bond_orders": [0.31, 0.32, 0.31, 0.3, 0.31, 0.29, 0.27]}], "ωB97M-V_charges_e": {"Ce": 1.5, "SO₄": -1.52, "H₂O, on average": 0.15}, "ωB97M-V_spin_on_the_centre": 1.01, "most_positive_proton": {"on": "O", "ωB97M-V_charge_e": 0.43, "B3LYP-D4_bond_length_Å": 0.97}, "ωB97M-V_levels_eV": {"highest filled": -9.058, "lowest empty": 0.279}, "ωB97M-V_dipole_D": 36.98, "ωB97M-V_SMD_solvation_energy_kJ_per_mol": -716.4, "B3LYP-D4_zero_point_energy_kJ_per_mol": 482.9, "symmetry_number": 1, "searched": {"relaxations by the learned potential": 1320, "constitutions ranked by DFT": 118, "forms that DFT began to relax": 27}, "other_forms": [{"form": "[Ce(SO₄)(H₂O)₈]⁺", "spin": "doublet", "shape": "tricapped trigonal prismatic", "donors": {"sulfuryl O of SO₄": 1, "H₂O": 8}, "free_energy_above_it_with_no_outer_waters_kJ_per_mol": {"ωB97M-V": 2.8, "PBE0-D3(BJ)": 9.4, "r²SCAN-D4": 1.3, "LC-ωPBE-D3(BJ)": 10.4}}, {"form": "[Ce(SO₄)(H₂O)₇]⁺", "spin": "doublet", "shape": "capped square antiprismatic", "donors": {"sulfuryl O of SO₄": 2, "H₂O": 7}, "free_energy_above_it_with_no_outer_waters_kJ_per_mol": {"ωB97M-V": 0.4, "PBE0-D3(BJ)": 8.7, "r²SCAN-D4": 2.2, "LC-ωPBE-D3(BJ)": 5.3}}], "forms_compared_with_outer_waters": {"about": "Each is from its own search, and as DFT left it. Their free energies are by ωB97M-V and the learned potential's vibrations, and are unsure by about 10 kJ/mol. ", "forms": [{"form": "[Ce(SO₄)(H₂O)₇]⁺", "spin": "doublet", "shape": "dodecahedral", "donors": {"sulfuryl O of SO₄": 1, "H₂O": 7}, "free_energy_kJ_per_mol": 0}, {"form": "[Ce(SO₄)(H₂O)₈]⁺", "spin": "doublet", "shape": "capped square antiprismatic", "donors": {"sulfuryl O of SO₄": 1, "H₂O": 8}, "free_energy_kJ_per_mol": 3}]}, "its_clusters_with_outer_waters": [{"hydrogen_bonds_given_to_the_outer_waters": 12, "hydrogen_bonds_taken_from_them": 8, "ωB97M-V_charge_on_them_e": 0.34, "B3LYP-D4_bonds_to_the_centre_Å": {"sulfuryl O of SO₄": [2.518], "H₂O": [2.539, 2.548, 2.56, 2.583, 2.588, 2.611, 2.624]}, "ωB97M-V_chemical_potential_less_that_with_no_outer_waters_kJ_per_mol": -17.7}]}, {"species": "SO₄²⁻", "spin": "singlet", "ωB97M-V_most_negative_donor's_charge_e": -1.14, "ωB97M-V_levels_eV": {"highest filled": -9.054, "lowest empty": 1.174}, "ωB97M-V_dipole_D": 0.01, "ωB97M-V_SMD_solvation_energy_kJ_per_mol": -984.4, "B3LYP-D4_zero_point_energy_kJ_per_mol": 39.5, "symmetry_number": 12, "searched": {"relaxations by the learned potential": 176, "constitutions ranked by DFT": 1, "forms that DFT began to relax": 1}, "its_clusters_with_outer_waters": [{"hydrogen_bonds_given_to_the_outer_waters": 0, "hydrogen_bonds_taken_from_them": 10, "ωB97M-V_charge_on_them_e": -0.57, "ωB97M-V_chemical_potential_less_that_with_no_outer_waters_kJ_per_mol": -30.4}, {"hydrogen_bonds_given_to_the_outer_waters": 0, "hydrogen_bonds_taken_from_them": 9, "ωB97M-V_charge_on_them_e": -0.55, "ωB97M-V_chemical_potential_less_that_with_no_outer_waters_kJ_per_mol": -24.2}, {"hydrogen_bonds_given_to_the_outer_waters": 0, "hydrogen_bonds_taken_from_them": 10, "ωB97M-V_charge_on_them_e": -0.57, "ωB97M-V_chemical_potential_less_that_with_no_outer_waters_kJ_per_mol": -30.1}]}, {"species": "[Ce(SO₄)₂(H₂O)₆]⁻", "spin": "doublet", "spins_tried": ["doublet"], "ωB97M-V_⟨S²⟩": 0.75, "coordination_number": 9, "shape": "tricapped trigonal prismatic", "bonds_to_the_centre": [{"donor": "sulfuryl O of SO₄", "B3LYP-D4_lengths_Å": [2.461, 2.538, 2.579], "ωB97M-V_bond_orders": [0.43, 0.37, 0.33]}, {"donor": "H₂O", "B3LYP-D4_lengths_Å": [2.606, 2.61, 2.611, 2.623, 2.636, 2.643], "ωB97M-V_bond_orders": [0.31, 0.28, 0.29, 0.28, 0.26, 0.26]}], "ωB97M-V_charges_e": {"Ce": 1.35, "SO₄, on average": -1.53, "H₂O, on average": 0.12}, "ωB97M-V_spin_on_the_centre": 1.01, "most_positive_proton": {"on": "O", "ωB97M-V_charge_e": 0.426, "B3LYP-D4_bond_length_Å": 0.97}, "ωB97M-V_levels_eV": {"highest filled": -8.703, "lowest empty": 0.409}, "ωB97M-V_dipole_D": 32.71, "ωB97M-V_SMD_solvation_energy_kJ_per_mol": -610.8, "B3LYP-D4_zero_point_energy_kJ_per_mol": 467.5, "symmetry_number": 0.5, "searched": {"relaxations by the learned potential": 1568, "constitutions ranked by DFT": 163, "forms that DFT began to relax": 22}, "other_forms": [{"form": "[Ce(SO₄)₂(H₂O)₅]⁻", "spin": "doublet", "shape": "capped square antiprismatic", "donors": {"sulfuryl O of SO₄": 4, "H₂O": 5}, "free_energy_above_it_with_no_outer_waters_kJ_per_mol": {"ωB97M-V": -6.5, "PBE0-D3(BJ)": -5.0, "r²SCAN-D4": -2.2, "LC-ωPBE-D3(BJ)": -9.1}}, {"form": "[Ce(SO₄)₂(H₂O)₇]⁻", "spin": "doublet", "shape": "capped square antiprismatic", "donors": {"sulfuryl O of SO₄": 2, "H₂O": 7}, "free_energy_above_it_with_no_outer_waters_kJ_per_mol": {"ωB97M-V": 17.0, "PBE0-D3(BJ)": 14.7, "r²SCAN-D4": 13.8, "LC-ωPBE-D3(BJ)": 19.5}}], "B3LYP-D4_harmonic_wavenumbers_cm⁻¹": "12i 28 37 46 50 60 72 78 82 90 94 106 111 119 122 130 136 143 148 156 161 174 180 197 201 204 218 222 236 240 257 279 305 327 334 376 385 397 418 419 424 440 461 490 504 548 569 577 590 595 602 617 741 814 843 941 946 975 992 1046 1067 1124 1143 1558 1567 1570 1575 1604 1614 3259 3323 3559 3724 3756 3757 3759 3812 3817 3837 3837 3839", "B3LYP-D4_atoms_Å": "Ce 0.000 0.000 0.000; O -1.997 -0.728 1.459; S -1.705 0.101 2.683; O -0.293 0.583 2.453; O -2.619 1.263 2.713; O -1.794 -0.702 3.904; O 1.260 2.114 -0.065; S 1.114 3.471 -0.713; O -0.170 4.059 -0.246; O 1.063 3.262 -2.187; O 2.253 4.317 -0.338; O -1.575 -1.560 -1.377; O -1.779 1.903 0.060; O 1.641 -1.268 -1.607; O 0.386 -2.403 1.031; O -0.264 0.939 -2.422; O 2.417 -0.155 1.041; H 1.213 -1.759 -2.326; H 0.127 0.359 -3.092; H -1.203 -1.891 -2.210; H 1.215 -2.522 1.520; H -2.224 1.911 0.934; H 2.693 0.772 0.936; H 2.378 -0.297 2.001; H 2.200 -1.918 -1.153; H -0.319 -2.600 1.669; H 0.237 1.797 -2.481; H -1.304 2.770 -0.014; H -1.851 -2.352 -0.890", "forms_compared_with_outer_waters": {"about": "Each is from its own search, and as DFT left it. Their free energies are by ωB97M-V and the learned potential's vibrations, and are unsure by about 10 kJ/mol. ", "forms": [{"form": "[Ce(SO₄)₂(H₂O)₆]⁻", "spin": "doublet", "shape": "capped square antiprismatic", "donors": {"sulfuryl O of SO₄": 3, "H₂O": 6}, "free_energy_kJ_per_mol": 0}, {"form": "[Ce(SO₄)₂(H₂O)₇]⁻", "spin": "doublet", "shape": "tricapped trigonal prismatic", "donors": {"sulfuryl O of SO₄": 2, "H₂O": 7}, "free_energy_kJ_per_mol": 0}, {"form": "[Ce(SO₄)₂(H₂O)₅]⁻", "spin": "doublet", "shape": "capped square antiprismatic", "donors": {"sulfuryl O of SO₄": 4, "H₂O": 5}, "free_energy_kJ_per_mol": 34}]}, "its_clusters_with_outer_waters": [{"hydrogen_bonds_given_to_the_outer_waters": 8, "hydrogen_bonds_taken_from_them": 9, "ωB97M-V_charge_on_them_e": 0.0, "B3LYP-D4_bonds_to_the_centre_Å": {"sulfuryl O of SO₄": [2.474, 2.593, 2.63], "H₂O": [2.537, 2.594, 2.627, 2.635, 2.649, 2.654]}, "ωB97M-V_chemical_potential_less_that_with_no_outer_waters_kJ_per_mol": -28.3}], "the_first_cluster's_B3LYP-D4_atoms_Å": "Ce 0.000 0.000 0.000; O -2.273 -0.651 1.065; S -2.131 -0.099 2.443; O -0.677 0.316 2.521; O -2.978 1.099 2.602; O -2.431 -1.119 3.455; O 1.383 2.051 -0.061; S 1.252 3.489 -0.464; O 0.152 4.089 0.349; O 0.900 3.548 -1.903; O 2.524 4.187 -0.200; O -1.341 -1.499 -1.546; O -1.675 2.054 0.141; O 1.863 -0.813 -1.611; O 0.267 -2.486 0.876; O -0.296 1.140 -2.357; O 2.177 -0.234 1.451; H 1.925 -1.794 -1.568; H 0.248 0.619 -2.968; H -0.878 -1.905 -2.317; H 0.873 -2.561 1.643; H -2.273 2.009 0.911; H 2.308 0.507 2.106; H 2.202 -1.050 1.988; H 2.737 -0.476 -1.319; H -0.577 -2.874 1.206; H 0.129 2.033 -2.328; H -1.165 2.891 0.250; H -1.844 -2.241 -1.128; O 1.060 -0.327 4.557; H 1.762 0.321 4.365; H 0.363 -0.104 3.896; O -1.928 -3.587 2.201; H -2.175 -2.776 2.698; H -1.280 -4.058 2.778; O 4.398 2.702 1.182; H 4.452 1.882 0.649; H 3.756 3.261 0.686; O -2.768 -3.561 -0.434; H -2.490 -3.668 0.504; H -2.552 -4.404 -0.860; O 0.180 2.969 2.937; H -0.225 2.090 2.781; H 0.155 3.412 2.061; O 1.839 -2.507 3.183; H 2.736 -2.792 3.416; H 1.603 -1.768 3.810; O -0.011 -2.893 -3.522; H 0.606 -3.236 -2.836; H 0.542 -2.353 -4.108; O 1.502 -3.540 -1.313; H 2.152 -4.223 -1.095; H 1.031 -3.315 -0.472; O 0.072 -4.614 3.776; H 0.742 -3.917 3.590; H 0.469 -5.436 3.450; O 2.663 1.788 3.162; H 3.317 2.197 2.546; H 1.839 2.330 3.087; O 4.163 0.227 -0.301; H 4.910 -0.386 -0.229; H 3.534 -0.032 0.420; O -5.097 1.133 4.397; H -4.340 1.089 3.772; H -5.043 0.306 4.900"}], "run_times": ["a search by a learned potential (OrbMol-v2, with a cheap continuum), with single points by B3LYP-D4 in C-PCM water in PySCF, 2 runs (27 to 32 atoms): 702 to 1,437 s each on 16 vCPUs (AMD EPYC).", "relaxation of the likeliest forms by B3LYP-D4 in C-PCM water, in PySCF, 7 runs (21 to 30 atoms): 233 to 5,219 s each on 16 vCPUs (AMD EPYC, Intel Xeon).", "a search by a learned potential (OrbMol-v2, with a cheap continuum), with single points and forces by B3LYP-D4 in C-PCM water in PySCF, 4 runs (30 to 35 atoms): 1,206 to 4,456 s each on 16 vCPUs (AMD EPYC, Intel Xeon).", "a search by a learned potential (OrbMol-v2, with a cheap continuum and a closed-shell stand-in for the centre), with single points by B3LYP-D4 in C-PCM water in PySCF, 2 runs (30 to 32 atoms): 1,291 to 3,627 s each on 16 vCPUs (AMD EPYC).", "a search by a learned potential (OrbMol-v2, with a cheap continuum and a closed-shell stand-in for the centre), with single points and forces by B3LYP-D4 in C-PCM water in PySCF, 4 runs (30 to 32 atoms): 2,246 to 4,315 s each on 16 vCPUs (AMD EPYC, Intel Xeon).", "a search by a learned potential (OrbMol-v2, with a cheap continuum), with single points by B3LYP-D4 in C-PCM water in PySCF, 2 runs (3 to 5 atoms): 18 to 42 s each on 8 vCPUs (AMD EPYC).", "relaxation of the likeliest forms by B3LYP-D4 in C-PCM water, in PySCF, 2 runs (3 to 5 atoms): 17 to 28 s each on 4 vCPUs (AMD EPYC).", "vibrations by B3LYP-D4 in C-PCM water, in PySCF, 2 runs (3 to 5 atoms): 5 to 33 s each on 4 vCPUs (AMD EPYC).", "def2-TZVPD single points in PySCF, in four functionals in SMD water, and in ωB97M-V also in C-PCM and a vacuum, 4 runs (3 to 21 atoms): 11 to 1,613 s each on 4 vCPUs (AMD EPYC).", "def2-TZVPD single points in PySCF, in four functionals in SMD water, and in ωB97M-V also in C-PCM and a vacuum, 10 runs (23 to 30 atoms): 896 to 1,770 s each on 8 vCPUs (AMD EPYC, Intel Xeon).", "vibrations by B3LYP-D4 in C-PCM water, in PySCF, 10 runs (26 to 32 atoms): 804 to 1,778 s each on 32 vCPUs (AMD EPYC, Intel Xeon).", "a search of outer waters by a learned potential (OrbMol-v2, with a cheap continuum), 8 runs (41 to 68 atoms): 677 to 1,946 s each on 32 vCPUs (AMD EPYC, Intel Xeon).", "relaxation with outer waters by B3LYP-D4 in C-PCM water, in PySCF, 10 runs (62 to 68 atoms): 1,800 to 4,895 s each on 32 vCPUs (AMD EPYC, Intel Xeon).", "a search of outer waters by a learned potential (OrbMol-v2, with a cheap continuum), with a closed-shell stand-in for the centre, 5 runs (62 to 68 atoms): 1,865 to 3,418 s each on 32 vCPUs (AMD EPYC).", "def2-TZVPD single points in PySCF, in three functionals in SMD water, 4 runs (62 to 68 atoms): 1,681 to 2,439 s each on 60 vCPUs (Intel Xeon).", "def2-TZVPD single points in PySCF, in three functionals in SMD water (63 atoms): 1,696 s on 32 vCPUs (AMD EPYC).", "vibrations with outer waters by B3LYP-D4 in C-PCM water, in PySCF, 19 runs (41 to 65 atoms): 1,433 to 4,402 s each on 32 vCPUs (AMD EPYC, Intel Xeon).", "relaxation with outer waters by B3LYP-D4 in C-PCM water, in PySCF, 3 runs (41 atoms): 546 to 850 s each on 16 vCPUs (AMD EPYC, Intel Xeon).", "def2-TZVPD single points in PySCF, in three functionals in SMD water, 3 runs (41 atoms): 486 to 652 s each on 16 vCPUs (AMD EPYC).", "relaxation of the likeliest forms by B3LYP-D4 in C-PCM water, in PySCF, 2 runs (32 atoms): 3,767 to 4,732 s each on 32 vCPUs (AMD EPYC, Intel Xeon).", "def2-TZVPD single points in PySCF, in four functionals in SMD water, and in ωB97M-V also in C-PCM and a vacuum, 7 runs (29 to 32 atoms): 1,005 to 1,632 s each on 16 vCPUs (AMD EPYC, Intel Xeon)."]}